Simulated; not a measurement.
{"film": "amorphous In–Ga–Zn oxide (In:Ga:Zn = 2:3:1)", "defect": "one added H", "method": "Plane-wave PAW DFT in VASP 6.6.1, with the potentials In_d, Ga_d_GW, Zn, O and H, at 450 eV, in a periodic amorphous cell of about 72 metal atoms, made self-consistent at the one k-point (¼, ¼, ¼). Each run begins with a rough one in PBEsol, which in a charged cell gives a BRMIX warning, as it starts from neutral atoms. Every run is a single point at a structure that r²SCAN relaxed in our DFT code, in a cell that a learned potential had quenched. A defect's structure is a minimum from a search about one site. It needn't be the lowest there, nor its charge the stable one. The cell has one defect for about 100 O, and a uniform background cancels any charge. Its O are matched to the perfect film's by the least movement, which also names any vacant site, and a distance from the defect is from the nearest of that site and its H. r²SCAN and LAK are meta-GGAs, and HSE06 is a screened hybrid. A quadrupole coupling, as NMR sees it, is C_Q = eQV_zz/h, where V_zz is the largest principal value in size of the electric field gradient at the nucleus, with the atoms at rest and no spin. η is that tensor's asymmetry, from 0 to 1, and near 1 the sign of C_Q means little. Q is 2.85783 for ²H, −25.58 for ¹⁷O, 772 for ¹¹⁵In, 107 for ⁷¹Ga and 122 for ⁶⁷Zn, in mb (Pyykkö, Mol. Phys. 116, 1328, 2018), the last good to 8%. The cores are frozen, so their polarisation is left out. The atoms described are any H, any hydroxyl's O, the nearest metal to any H on metal and, where electrons are trapped, the nearby metal or pair of metals whose spheres gain most s electrons in r²SCAN. Beside an H, those must also match the metals that hold the electrons in our DFT code. If that leaves no O or no metal, the most changed one is added, which is that within 4 Å whose 1s level the defect moves most, up or down. In, Ga and Zn count as bonded to O within 2.65, 2.35 and 2.5 Å, and to H within 2.45, 2.2 and 2.25, and H to O within 1.3.", "film's_making": "The film is modelled by 8 cubic, periodic and stoichiometric cells of 174 atoms, with no surface and no hydrogen of their own. A learned potential cooled each from a melt, at 10 K/ps from 1,900 to 700 K, at no pressure. r²SCAN relaxed the cells to zero pressure, though a cube keeps a shear stress of about 1 GPa, and aged them: it put a vacancy (neutral, and +2) or a proton at each O, or a hydride beside each metal atom, relaxed, undid that and relaxed again, and kept any form that was over 0.04 eV lower with no O–O or metal–metal bond. A wider search can still find lower ones. A sputtered or ALD film isn't made so, and its structure may differ.", "known_errors": "Against PySCF's r²SCAN with all electrons in 11 small molecules, the gradients at In, Ga and Zn were on average 10 to 12% too small with the usual potentials, and 2 to 4% with semicore ones, which free the next s and p shells. With either they were about 4% too small at O, and 3% too large at H. In four cells of amorphous InGaZnO₄, semicore potentials raised In's by 10%, Ga's by 9% and Zn's by 4%. No value here is corrected for that. In five defects' cells with the usual potentials, a cutoff of 600 eV or four k-points moved an element's in r²SCAN by under 1% on average. No larger cell was tried, and no second code has repeated a film.", "lab_check": "Against seven measured couplings of Zn, Ga and O in crystalline oxides and hydroxides, r²SCAN's median miss was 20%, which misses our bar of 15%, LAK's 20% and HSE06's 18%. r²SCAN's were 20 to 26% too small at three Ga, 43% at the one Zn, and up to 17% too large at three O. With semicore potentials, which we tried afterwards, its median miss was 18%. We found none at In or H, or in a film.", "series": "Quadrupole couplings: added H atoms in amorphous In–Ga–Zn oxide (In:Ga:Zn = 2:3:1)", "cell": {"name": "cell 2, site 132", "atoms_with_no_defect": "In24 Ga36 Zn12 O102", "side_Å": 12.98, "film's_density_g/cm³": 5.81}, "charge": "−1", "hydrogen_is": "a hydroxyl", "atoms_within_4_Å_of_the_defect_or_described_below,_by_their_numbers_in_this_cell,_xyz_in_Å": "H 174: 0.00 0.00 0.00; O 101: -0.04 0.78 -0.60; O 81: 0.16 -0.98 1.46; Ga 56: -0.76 0.08 -2.25; O 97: 2.50 -0.42 0.26; O 132: -2.06 -0.97 -1.19; In 3: -0.52 2.44 0.72; Ga 34: 1.90 0.35 1.80; O 134: 0.49 1.43 2.38; O 168: -2.24 1.15 1.39; In 2: -1.14 0.02 2.80; Zn 64: -3.12 -0.21 0.24; Ga 51: 0.47 -2.73 1.82; In 4: 1.34 -1.46 -2.89; Zn 71: -2.07 -2.89 -0.11; O 144: 1.50 -2.94 -1.39; O 74: -0.31 1.81 -3.10; O 150: 2.59 0.34 -2.58; Ga 43: 3.57 0.34 -1.02; O 170: -1.47 3.43 -0.83", "about_this_form": ["A wider search in r²SCAN has since found a lower form at this site and charge.", "Its H is bonded as at charge +1, and metals nearby trap the two further electrons. Except in Ga-rich films with no In, such forms nearly always lie over their site's form at +1 in HSE06, even with the Fermi level at the conduction edge."], "nuclei": [{"nucleus": "²H of atom 174", "is": "a hydroxyl's H", "neighbours_(and_how_many_O_each_metal_has)": "nearest O at 0.986 and 1.77 Å; its O has Ga at 1.93 Å (4 O), In at 2.17 Å (6 O)", "C_Q_MHz": {"r²SCAN": 0.224, "LAK": 0.223, "HSE06": 0.226}, "η": {"r²SCAN": 0.13, "LAK": 0.13, "HSE06": 0.13}}, {"nucleus": "¹⁷O of atom 101", "is": "a hydroxyl's O", "neighbours_(and_how_many_O_each_metal_has)": "Ga at 1.93 Å (4 O), In at 2.17 Å (6 O); H at 0.986 Å", "from_the_defect_Å": 0.99, "in_the_perfect_film": "Ga at 1.79 Å (4 O), In at 2.06 Å (6 O)", "moved_from_there_Å": 0.23, "in_the_perfect_film_in_r²SCAN": {"C_Q_MHz": -5.71, "η": 0.92}, "C_Q_MHz": {"r²SCAN": 6.88, "LAK": 6.69, "HSE06": 7.03}, "η": {"r²SCAN": 0.38, "LAK": 0.5, "HSE06": 0.36}}, {"nucleus": "¹¹⁵In of atom 4", "is": "a metal with a share of the trapped electrons", "neighbours": "O at 2.11, 2.16 and 2.21 Å; nearest metal Ga at 2.68 Å", "from_the_defect_Å": 3.5, "in_the_perfect_film": "O at 2.05, 2.05, 2.07 and 2.07 Å; nearest metal Ga at 3.17 Å", "moved_from_there_Å": 0.5, "s_electrons_gained_in_r²SCAN": 0.2, "in_the_perfect_film_in_r²SCAN": {"C_Q_MHz": -191, "η": 0.7}, "C_Q_MHz": {"r²SCAN": -341, "LAK": -352, "HSE06": -363}, "η": {"r²SCAN": 0.59, "LAK": 0.56, "HSE06": 0.57}}], "other_atoms_within_4_Å": {"columns": "the atom (and its neighbours), its distance from the defect in Å, C_Q in MHz in the perfect film in r²SCAN, the same here in r²SCAN, LAK and HSE06, and η here in r²SCAN", "rows": ["O 81 (InGa2) 1.77 4.18 -3.27 -3.07 -3.42 0.83", "Ga 56 (4 O) 2.38 22.1 21.4 20.3 22.0 0.88", "O 97 (InGa2) 2.55 5.55 5.36 5.00 5.57 0.32", "O 132 (InGaZn2, was InGaZn) 2.57 5.45 -1.64 -1.49 -1.73 0.72", "In 3 (6 O) 2.60 201 -109 -108 -114 0.97", "Ga 34 (5 O, was 4 O) 2.64 -22.8 26.9 27.4 27.7 0.72", "O 134 (In2Ga2) 2.82 2.31 2.92 2.88 2.94 0.27", "O 168 (In2GaZn) 2.88 2.94 2.27 2.21 2.26 0.68", "In 2 (5 O) 3.03 -205 192 190 201 0.87", "Zn 64 (4 O) 3.13 3.0 12.8 13.1 13.1 0.83", "Ga 51 (4 O) 3.31 15.7 17.4 17.4 18.0 0.59", "Zn 71 (5 O, was 4 O) 3.56 22.4 14.5 14.9 14.7 0.39", "O 144 (In3) 3.58 -4.09 3.47 3.18 3.63 0.83", "O 74 (Ga3) 3.60 6.08 5.83 5.49 5.99 0.22", "O 150 (InGa2) 3.67 5.63 5.49 5.06 5.70 0.28", "Ga 43 (4 O) 3.73 -23.1 -14.9 -15.0 -15.6 0.72", "O 170 (In2Ga) 3.82 4.17 4.75 4.37 4.99 0.36"]}, "run_times": ["r²SCAN ground state, with core levels and field gradients, in VASP, 2 runs (174 to 175 atoms): 697 to 722 s each on 16 vCPUs (AMD EPYC, Intel Xeon).", "LAK ground state, with core levels and field gradients, in VASP (175 atoms): 869 s on 16 vCPUs (Intel Xeon).", "HSE06 ground state, with core levels and field gradients, in VASP (175 atoms): 4,100 s on 16 vCPUs (AMD EPYC)."]}